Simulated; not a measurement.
{"formula": "Ga2BiP", "space_group": "I-42d", "property": "band gap", "method": {"name": "HSE06, without phonons or spin–orbit coupling, but for the values that name the coupling", "program": "dft", "known_error": "In our tests on 56 compounds of Tl, Pb or Bi, HSE06 without spin–orbit coupling missed the measured gap by 0.5 eV on average, and was usually too wide."}, "notes": ["The change that spin–orbit coupling makes to the gap is from HSE06 made self-consistent with it.", "The gap with the coupling is the one to compare with measurement.", "In our tests on 16 gaps under 4 eV, HSE06 with the coupling was 0.2 eV narrower than measured on average, and it can be 1 eV narrower in an ionic crystal."], "caution": "Some of these results are doubtful; see the notes after them.", "values": {"band_gap_eV": 0.55, "gap_type": "direct", "valence_top_at": "Γ", "conduction_bottom_at": "Γ", "least_direct_gap_eV": 0.55, "band_gap_with_spin_orbit_eV": 0.26, "least_direct_gap_with_spin_orbit_eV": 0.26}, "structure": {"cell": {"a": 5.877, "c": 11.577}, "sites": [["Ga", "8d", 0.298, 0.25, 0.125], ["Bi", "4a", 0, 0, 0], ["P", "4b", 0, 0, 0.5]], "relaxed_in": "r²SCAN+rVV10", "starting_structure": "a calculated one from the Alexandria database"}, "ground_state": {"method": "r²SCAN+rVV10", "program": "dft", "energy_above_hull_meV_per_atom": 57, "band_gap_eV": 0.24, "band_gap_with_spin_orbit_eV": 0.0, "magnetic_order": "none"}, "notes_on_the_results": {"notes": ["In so narrow a gap the coupling may have inverted the bands, which this calculation doesn't check."]}, "run_times": {"this_property": ["HSE06 single point with band energies, 2 runs (8 atoms, 75 k-points): 24 s (bands at 2 k-points) and 36 s (bands at 3 k-points) on 16 vCPUs.", "HSE06+SOC single point (8 atoms, 75 k-points): 91 s on 16 vCPUs (AMD EPYC).", "HSE06+SOC single point with band energies, 3 runs (8 atoms, 75 k-points, bands at 3 k-points): 3.1 to 7.5 min each on 16 vCPUs, summing to 14 min.", "Together these used 4.4 vCPU-hours."]}}